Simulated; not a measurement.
{"formula": "Na3CuSnSe4", "space_group": "P2_1/c", "property": "refractive index and optical absorption", "method": {"name": "r²SCAN+rVV10 by independent particles, moved to HSE06's gap, without excitons, local fields, phonons or spin–orbit coupling", "program": "dft", "known_error": "In our tests on 54 crystals with direct gaps over 1.2 eV, it missed the refractive index measured below the gap by 3% on average, while Abbe numbers were about a quarter too high, and absorption near the edge was often only half the measured."}, "notes": ["The onsets share the error of HSE06's gap. In our tests on 80 compounds of Cu or Ag, HSE06 missed the measured gap by 0.35 eV on average, and was usually too narrow.", "The remaining notes are on the crystal's structure and ground state.", "r²SCAN+rVV10 puts Cu's and Ag's filled d levels too high, so such a compound's gap is typically 0.6 to 1.1 eV too narrow, and can close."], "caution": "Some of these results are doubtful; see the notes after them.", "values": {"refractive_index_at_long_wavelengths": 2.4, "electronic_permittivity": 5.78, "refractive_index_at_589_nm": 2.8, "refractive_index_at_589_nm_by_polarisation": {"nearly perpendicular to the ab plane": 2.56, "along b": 2.88, "at 9° from a": 2.94}, "birefringence_at_long_wavelengths": 0.185, "birefringence_at_589_nm": 0.374, "abbe_number": null, "onset_of_direct_absorption_at_1_per_μm_eV": 1.83, "onset_above_band_gap_eV": 0.06, "onset_of_direct_absorption_at_10_per_μm_eV": 2.4, "direct_absorption_at_589_nm_per_μm": 3.9, "efficiency_of_an_ideal_solar_cell_0.5_μm_thick_by_direct_absorption_percent": 25.1}, "structure": {"cell": {"a": 6.845, "b": 10.13, "c": 14.478, "beta": 117.68}, "sites": [["Na", "4e", 0.1005, 0.1192, 0.125], ["Na", "4e", 0.2446, 0.606, 0.0158], ["Na", "4e", 0.3172, 0.1363, 0.8767], ["Cu", "4e", 0.1159, 0.6073, 0.2103], ["Sn", "4e", 0.3914, 0.6376, 0.8044], ["Se", "4e", 0.1159, 0.6795, 0.6146], ["Se", "4e", 0.2127, 0.1011, 0.6585], ["Se", "4e", 0.2742, 0.0744, 0.358], ["Se", "4e", 0.3577, 0.6596, 0.3995]], "relaxed_in": "r²SCAN+rVV10", "starting_structure": "a measured one from the Crystallography Open Database"}, "ground_state": {"method": "r²SCAN+rVV10", "program": "dft", "energy_above_hull_meV_per_atom": 21, "magnetic_order": "none"}, "notes_on_the_results": {"notes": ["Every transition is moved up by 0.69 eV, which makes the least direct gap 1.77 eV, as in HSE06. That is also its band gap.", "The transition across r²SCAN+rVV10's least direct gap, at Γ, is allowed: its Kane energy 2|p|²/m is 1.27 eV, as a mean over polarisations.", "Some polarisation reaches 1 per μm at 1.78 eV, and at 2.07 eV all of them do, a spread of 0.29 eV. The first polarisation lies at 27° from a and the last along b, 90° apart.", "Up to 9 eV, the mean ε₂, smoothed by 0.1 eV, has peaks of 4.1 at 2.7 eV, 5.5 at 4.9 eV and 8.5 at 6.5 eV.", "Light of 589 nm lies above the direct gap, so the index there is the real part of a complex one, which we haven't tested and which can change fast with the wavelength. The mean index rises by 0.2864 from 656 to 486 nm, for an Abbe number of 6.3, which doesn't count, since the crystal absorbs at or near those wavelengths.", "Sunlight (AM1.5G) offers 20.4 mA/cm² above the band gap of 1.77 eV, of which a film 500 nm thick on a mirror, with no reflection at its front, absorbs 18.5. With only the radiative loss of a perfect absorber with that gap, a film's efficiency would be 25.1%."]}, "run_times": {"this_property": ["HSE06 single point with band energies (36 atoms, 12 k-points, bands at 6 k-points): 82 s on 32 vCPUs (Intel Xeon).", "r²SCAN+rVV10 single point with independent-particle optics (36 atoms, 24 k-points, 12-point k-mesh for the optics, 410 bands, k·p interpolation between the k-points): 3.0 min on 16 vCPUs (AMD EPYC).", "r²SCAN+rVV10 single point with independent-particle optics (36 atoms, 24 k-points, 1 k-point for the optics, 53 empty bands): 43 s on 16 vCPUs (AMD EPYC).", "Together these used 1.7 vCPU-hours."]}}